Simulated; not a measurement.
{"material": "amorphous Hf₅₇Ba₄₃ oxide", "nominal_atomic_percent": {"Ba": 16.73, "Hf": 22.18, "O": 61.09}, "how_its_cells_were_made": "The learned potential PET-MAD-S 1.6 cooled 6 melts of about 99 atoms (starting temperature 4300 to 4500 K) at 96 to 99 K/ps, with its pressure corrected to DFT's, to 45% of their starting temperature, and then to 300 K in a few ps. VASP, in r²SCAN+rVV10 without spin, then relaxed each glass's atoms and volume at 0 K. Springs kept the hot anions from pairing. So fast a quench leaves more disorder than a real glass has, and the composition may really crystallise or unmix.", "cell": "Number 2 of 6. One cell's values scatter about the glass's.", "atoms_in_the_cell": {"Ba": 16, "Hf": 22, "O": 60}, "structure": {"method": "A learned potential's quench, last relaxed in r²SCAN+rVV10 by our DFT code.", "cubic_cell_side_angstrom": 11.673, "positions_angstrom": {"Ba": [[1.62, 9.87, 9.05], [7.9, 6.08, 10.98], [5.39, 6.91, 3.08], [0.61, 0.16, 1.89], [5.86, 10.66, 3.84], [7.22, 3.77, 2.78], [5.83, 1.93, 5.77], [8.75, 2.63, 7.98], [7.8, 2.02, 11.33], [2.39, 2.61, 3.98], [7.88, 9.88, 11.25], [1.76, 5.98, 9.17], [4.11, 9.34, 0.29], [9.23, 6.94, 7.59], [0.96, 1.9, 7.66], [9.56, 7.87, 3.53]], "Hf": [[10.74, 0.2, 10.49], [8.62, 0.13, 2.42], [9.44, 10.85, 7.66], [2.06, 8.76, 3.1], [5.43, 4.19, 8.49], [10.77, 4.15, 10.58], [4.62, 1.26, 1.5], [9.85, 1.78, 4.64], [4.78, 4.44, 11.57], [1.87, 2.69, 11.39], [10.56, 3.79, 2.09], [3.73, 8.9, 6.11], [0.59, 7.98, 6.26], [4.4, 0.97, 9.6], [0.01, 10.93, 5.27], [4.94, 7.39, 9.31], [6.36, 10.29, 7.75], [6.27, 5.81, 6.07], [11.22, 7.92, 0.16], [2.96, 5.74, 5.57], [11.18, 4.76, 4.86], [2.05, 5.81, 2.08]], "O": [[4.35, 0.18, 11.51], [1.79, 7.23, 4.57], [8.11, 9.3, 8.12], [2.48, 10.28, 1.94], [10.25, 0.63, 6.3], [4.91, 8.73, 7.83], [10.62, 9.55, 6.42], [2.68, 1.92, 1.47], [5.82, 11.16, 9.38], [4.67, 7.04, 5.58], [5.85, 4.66, 4.54], [6.88, 4.05, 7.05], [6.26, 6.21, 8.19], [9.37, 2.18, 2.35], [4.31, 5.47, 9.8], [5.93, 5.6, 0.98], [7.66, 6.93, 5.35], [6.41, 3.97, 10.29], [3.83, 9.12, 4.12], [0.26, 3.47, 0.67], [2.8, 4.7, 0.57], [0.47, 5.01, 2.98], [0.91, 0.95, 11.04], [1.24, 0.74, 5.28], [2.49, 7.25, 6.96], [5.5, 2.9, 1.02], [10.86, 6.62, 5.55], [4.08, 4.64, 6.94], [9.38, 7.88, 0.69], [0.93, 3.62, 9.77], [11.28, 11.43, 8.58], [3.2, 8.05, 10.06], [5.43, 2.16, 8.33], [4.63, 1.19, 3.48], [9.65, 0.02, 0.65], [0.67, 7.59, 1.77], [3.22, 7.46, 1.94], [0.33, 9.52, 3.88], [10.2, 2.19, 10.19], [2.87, 0.44, 8.61], [11.37, 9.77, 11.01], [11.4, 6.19, 10.9], [10.39, 11.66, 3.74], [10.02, 3.45, 5.89], [1.78, 9.71, 6.27], [6.12, 8.07, 10.66], [8.09, 9.93, 2.75], [11.41, 2.76, 3.76], [9.6, 4.99, 3.41], [3.22, 5.19, 3.58], [7.66, 11.66, 6.99], [9.35, 4.23, 0.45], [5.05, 10.56, 6.18], [9.54, 4.79, 9.18], [1.33, 4.5, 5.81], [8.91, 11.55, 9.56], [7.93, 1.27, 4.22], [3.72, 2.76, 10.47], [6.76, 0.45, 1.56], [0.08, 7.68, 8.1]]}}, "density": {"method": "The volume that VASP's r²SCAN+rVV10 gave after the learned potential's quench.", "known_error": "It was 4% from the measured density (root mean square) in 45 oxide glasses and dense films.", "g_per_cm3": 7.39}, "thermal_conductivity": {"method": "Calculated by the harmonic theory of Allen and Feldman, in r²SCAN+rVV10 without spin, by our plane-wave PAW DFT code. That relaxed the cell's atoms again at its volume, to 0.003 eV/Å, and found its force constants by perturbation theory, at 500 eV and Γ. They were interpolated to 4×4×4 wavevectors, with the long-ranged forces of the Born charges. A mode's diffusivity sums its couplings to the others by the heat flux, and we gave that sum's delta function a Gaussian's standard deviation of 0.89 meV, which is four spacings of the lower half of the modes. The modes have Bose–Einstein statistics, and the structure is frozen at every temperature. Anharmonicity, the long free paths of sound waves, any electrons' heat and a film's interfaces are left out.", "known_error": "It usually reads low, and it failed its check on films. For about 55 bulk oxide glasses at room temperature, it gave a median 0.8 of the measured value, and 0.65 to 1.1 for eight in ten. About a quarter of those were measured as diffusivities, which we multiplied by our own heat capacities. For 19 oxide and nitride films the median was 0.8 too, but that range was 0.5 to 1.6, and it predicted the changes between one laboratory's films no better than assuming none. In–Zn and In–Ga–Zn oxides read 0.45 to 0.75, and no oxide of Hf or Zr could be checked. Other temperatures are nearly unchecked, and the cold values can be much lower still, as Si₃N₄'s was at 100 K.", "cautions": ["Some of these results are doubtful; see the notes after them."], "at_300_k_w_per_m_k": 0.6, "along_x_y_and_z_at_300_k_w_per_m_k": [0.614, 0.599, 0.588], "by_temperature_w_per_m_k": {"100 K": 0.352, "150 K": 0.449, "200 K": 0.518, "250 K": 0.567, "300 K": 0.6, "400 K": 0.641, "500 K": 0.664, "600 K": 0.677}, "notes_on_the_results": {"cautions": ["In this cell, some interpolated modes away from Γ are imaginary, and are left out."]}}, "dielectric_response": {"method": "Perturbation theory in r²SCAN+rVV10 by our DFT code, on a shifted 2×2×2 mesh, with the ions' part from the harmonic modes at Γ. One soft mode can dominate that part in a cell.", "known_error": "These weren't themselves checked against measurements. In 356 oxide cells both constants were a median 2% above those of a method in VASP, whose static constant erred by about 25% against measured oxides. That one was 1.6 to 1.8 times too high for five of nine films with much La or Zr, and only 0.4 to 0.6 of the four highest measured constants, those of Nb₂O₅, SrTa₂O₆, LaLuO₃ and a bismuth borate.", "electronic_dielectric_constant": 3.8, "static_dielectric_constant": 18.6, "mean_born_charges_e": {"Ba": 2.77, "Hf": 4.58, "O": -2.42}}, "run_times": ["r²SCAN+rVV10 relaxation, perturbation theory with a field and Allen–Feldman sums in our DFT code (98 atoms): 967 s on 16 vCPUs (AMD EPYC)."]}